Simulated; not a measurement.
{"formula": "Ta2Te3", "space_group": "C2/m", "property": "vacancy", "of": {"defect": "Ta vacancy", "site": ["Ta", "4i", 0.2721, 0, 0.6117], "charge": 0}, "method": {"name": "r²SCAN+rVV10 supercell, relaxed in a fixed cell", "program": "dft", "known_error": "In 25 pure metals the vacancy's energy was 0.3 eV from the measured one on average and up to 1.1 eV off; no alloy or metallic compound was checked, and of magnetic compounds only two oxides, whose O vacancies were 0.3 and 0.9 eV too high."}, "notes": ["It is in a supercell of 50 atoms that repeats every 11.5 Å.", "In the compound the chemical potential of Ta is at most its element's, and wherever it is lower, the vacancy costs less by as much.", "An element's sites are numbered in the order in which the structure lists them.", "The values leave out spin–orbit coupling."], "caution": "The crystal's structure or ground state is in some doubt; see the notes after the results.", "structure": {"cell": {"a": 14.673, "b": 3.518, "c": 12.294, "beta": 123.47}, "sites": [["Ta", "4i", 0.0835, 0, 0.1448], ["Ta", "4i", 0.2721, 0, 0.6117], ["Te", "4i", 0.0695, 0, 0.361], ["Te", "4i", 0.3104, 0, 0.2878], ["Te", "4i", 0.3968, 0, 0.0277]], "relaxed_in": "r²SCAN+rVV10", "starting_structure": "a measured one from the Crystallography Open Database"}, "values": {"formation_energy_with_its_atom_put_in_its_element_eV": 2.18, "the_same_with_no_atom_moved_eV": 2.55, "element_as": "bcc Ta (space group Im-3m)", "change_of_net_moment_muB": 0.0}, "ground_state": {"method": "r²SCAN+rVV10", "program": "dft", "energy_above_hull_meV_per_atom": 0, "magnetic_order": "none"}, "notes_on_the_results": {"notes": ["Of the sites that DFT relaxed, the cheapest is Ta2.", "Relaxing moves the nearest atoms: 5 Te by 0.07 to 0.18 Å inwards; 4 Ta by 0.09 Å outwards on average.", "A learned potential (PET-OMat) gave DFT its first guesses, and found no other low minimum by pushing the atoms around this vacancy. Also relaxed: Ta1, 0.10 eV higher (its largest move is Ta's 0.25 Å).", "The remaining notes are on the crystal's structure and ground state.", "Learned potentials relaxed some other structures of this formula and put them higher, and DFT didn't calculate them, so one may still be lower."]}, "run_times": {"this_property": ["The learned potential PET-OMat, relaxations of a supercell with a vacancy (49 atoms, 2 defect positions): 29 s on 16 vCPUs (AMD EPYC).", "r²SCAN+rVV10 relaxation in a fixed cell, 3 runs (16 k-points): from 60 s (50 atoms, 5 steps) to 92 s (49 atoms, 7 steps) on 16 vCPUs (AMD EPYC), summing to 3.8 min.", "r²SCAN+rVV10 single point, 9 runs: from 38 s (49 atoms, 16 k-points) to 2.7 min (49 atoms, 120 k-points) on 16 vCPUs (AMD EPYC), summing to 13 min.", "r²SCAN+rVV10 single point (10 atoms, 80 k-points): 16 s on 4 vCPUs (AMD EPYC).", "Together these used 4.6 vCPU-hours.", "Its runs, timed or not, include those on the perfect crystal, but not any shared ones behind its element's energy."]}}